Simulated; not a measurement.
{"formula": "Ca3SiO5", "space_group": "R3m", "property": "orbital make-up of the electronic states", "method": {"name": "r²SCAN, with Löwdin's projections of the states", "program": "our DFT code", "known_error": "In our tests on 61 crystals, our DFT code and VASP agreed within 0.05 eV on a centre and 1 point on a share nine times in ten, but another choice of orbitals often changes a share by 10 to 60% of itself, and typically moves a centre by 0.1 eV, or by 0.3 for an early metal's d and 0.7 for a metal's p."}, "notes": ["Our DFT code projects the states on free atoms' orbitals, made orthogonal by Löwdin's method, and our own script averages over energy, so counts and shares are approximate.", "A shell's centre is the mean energy of the middle 80% of its filled states, over all its element's atoms, and its marks are the means around their 10% and 90% points. Its count includes its share of the bonds, so a formally empty shell has one too.", "What a shell has below the lowest energy that is counted, as in the 2s bands of N, O and F, is left out, so its count can be short.", "Energies are from the valence-band top, and states are counted down to −12 eV. A shell may have gaps between its marks, so its centre is a mean and needn't be a level. Weight in a distant band can pull a mark far out, and the centre too.", "The shares of the highest filled and the lowest empty state are means over any states that are degenerate with them. Those within 0.3 eV can differ, since a flatter band nearby can outweigh that state.", "The empty d shell of Ca is projected on for the shares, and not for the counts.", "The d shell of Ca is wide enough to take in part of the neighbours' states, so its weight in the filled states can be too high.", "The remaining notes are on the crystal's structure and ground state.", "The gap in r²SCAN is typically 20 to 30% too narrow, by our tests."], "caution": "Some of these results are doubtful; see the notes after them.", "structure": {"cell": {"a": 7.028, "c": 25.458}, "sites": [["Ca", "9b", 0.158, 0.842, 0], ["Ca", "9b", 0.1745, 0.8255, 0.5463], ["Ca", "9b", 0.1749, 0.8251, 0.7792], ["Si", "3a", 0, 0, 0.2274], ["Si", "3a", 0, 0, 0.4492], ["Si", "3a", 0, 0, 0.6608], ["O", "3a", 0, 0, 0.0657], ["O", "3a", 0, 0, 0.291], ["O", "3a", 0, 0, 0.3862], ["O", "3a", 0, 0, 0.5955], ["O", "3a", 0, 0, 0.8141], ["O", "3a", 0, 0, 0.9413], ["O", "9b", 0.1256, 0.8744, 0.6833], ["O", "9b", 0.2061, 0.7939, 0.8748], ["O", "9b", 0.2084, 0.7916, 0.1393]], "relaxed_in": "r²SCAN", "starting_structure": "a calculated one from the Materials Project"}, "values": {"filled_shells": {"Si 3p": {"electrons_per_atom": 0.9, "centre_eV": -3.86, "lower_mark_eV": -4.3, "upper_mark_eV": -2.5}, "O 2p": {"electrons_per_atom": 5.3, "centre_eV": -1.98, "lower_mark_eV": -4.4, "upper_mark_eV": -0.4}}, "shares_within_0.3_eV_of_the_valence_band_top_percent": {"O 2p": 91, "Ca 3d": 6, "the rest": 3}, "shares_within_0.3_eV_of_the_conduction_band_bottom_percent": {"Ca 3d": 18, "O 2p": 4, "Si 3p": 1, "the rest": 77}, "shares_of_the_highest_filled_state_percent": {"O 2p": 93, "Ca 3d": 4, "the rest": 2}, "shares_of_the_lowest_empty_state_percent": {"Ca 3d": 16, "O 2p": 1, "Si 3p": 1, "the rest": 82}}, "ground_state": {"method": "r²SCAN", "program": "our DFT code", "energy_above_hull_meV_per_atom": 60, "magnetic_order": "none"}, "notes_on_the_results": {"notes": ["The rest of the states lies in shells that aren't named, such as most elements' outer s, or in no orbital, as between the atoms. At the conduction-band bottom it is so large that the named shells are a poor description. Most metals' empty p shells aren't projected on, so their neighbours' counts and shares take in part of that weight.", "The remaining notes are on the crystal's structure and ground state.", "Another structure of this formula, one from the Materials Project in space group P-1, lies 44 meV per atom below the crystal."]}, "run_times": {"this_property": ["Our DFT code, r²SCAN single point with density of states, 2 runs (27 atoms, 5×5×5 k-mesh, 10×10×10 k-mesh for the density of states): 71 to 93 s each on 16 vCPUs (AMD EPYC).", "Of these, the runs added for the analysis of the shells used 25 vCPU-minutes.", "Of these, the runs added for the analysis of the band edges used 19 vCPU-minutes."]}}